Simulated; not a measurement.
{"formula": "K7Pt4(CN)16·6H2O", "space_group": "P-1", "property": "Bader charges", "method": {"name": "r²SCAN+rVV10, with Bader's analysis of the density", "program": "our DFT code", "known_error": "In our tests on over 100 crystals, our DFT code's and VASP's mean charges of an element differed by 0.01 e in the median, and by about 0.3 e at most, in perchlorates, where our DFT code's match a calculation with all the electrons."}, "notes": ["A Bader charge is not an oxidation state: in a salt it's usually smaller, and in an alloy it also counts how the atoms share the space.", "Our own script averages the atoms' charges, and gives any maximum of the density on a bond between two like atoms of a non-metal or metalloid to those atoms.", "Electrons between the atoms, as in an electride, count as an atom's unless the density has a maximum there.", "The values leave out spin–orbit coupling."], "values": {"mean_charges_e": {"K": 0.89, "Pt": 0.69, "C": 0.88, "O": -1.23, "N": -1.44, "H": 0.61}, "mean_basin_volumes_Å3": {"K": 20.6, "Pt": 16.4, "C": 9.8, "O": 20.0, "N": 21.7, "H": 2.2}}, "structure": {"cell": {"a": 9.159, "b": 10.083, "c": 11.305, "alpha": 103.71, "beta": 110.64, "gamma": 106.25}, "sites": [["K", "1a", 0, 0, 0], ["K", "2i", -0.0059, 0.8304, 0.6088], ["K", "2i", 0.2806, 0.5716, 0.6756], ["K", "2i", 0.3732, 0.251, 0.869], ["Pt", "1c", 0, 0.5, 0], ["Pt", "1f", 0.5, 0, 0.5], ["Pt", "2i", 0.2343, 0.7468, 0.2579], ["C", "2i", 0.0297, 0.3636, 0.0999], ["C", "2i", 0.0786, 0.8517, 0.2323], ["C", "2i", 0.1339, 0.6647, 0.3685], ["C", "2i", 0.1874, 0.4972, 0.9504], ["C", "2i", 0.3288, 0.8401, 0.1508], ["C", "2i", 0.3266, 0.0361, 0.5552], ["C", "2i", 0.3855, 0.6362, 0.276], ["C", "2i", 0.4737, 0.1366, 0.4015], ["O", "2i", 0.2919, 0.4097, 0.4526], ["O", "2i", 0.2927, 0.8515, 0.8026], ["O", "2i", 0.337, 0.2407, 0.0916], ["N", "2i", 0.014, 0.0884, 0.7853], ["N", "2i", 0.0425, 0.2859, 0.1607], ["N", "2i", 0.0712, 0.6269, 0.4347], ["N", "2i", 0.2272, 0.0631, 0.5865], ["N", "2i", 0.2956, 0.5015, 0.9185], ["N", "2i", 0.383, 0.8974, 0.0888], ["N", "2i", 0.4708, 0.5697, 0.2768], ["N", "2i", 0.4546, 0.216, 0.3438], ["H", "2i", 0.2441, 0.3998, 0.3581], ["H", "2i", 0.2986, 0.8569, 0.8913], ["H", "2i", 0.3314, 0.3366, 0.1225], ["H", "2i", 0.3869, 0.3809, 0.465], ["H", "2i", 0.3749, 0.2216, 0.1759], ["H", "2i", 0.4044, 0.9238, 0.8265]], "relaxed_in": "r²SCAN+rVV10", "starting_structure": "a calculated one from the Materials Cloud three-dimensional crystals database, as copied in the data set Massive Atomic Diversity"}, "ground_state": {"method": "r²SCAN+rVV10", "program": "our DFT code", "energy_above_hull_meV_per_atom": 151, "magnetic_order": "none"}, "notes_on_the_results": {"notes": ["The remaining notes are on the crystal's structure and ground state.", "The ground state's Fermi level lies about 0.7 eV below a gap of about 0.8 eV, with 1 hole between them for every 61 atoms."]}, "run_times": {"this_property": ["Our DFT code, r²SCAN+rVV10 single point with Bader charges (61 atoms, 120 k-points): 4.3 min on 16 vCPUs (Intel Xeon)."]}}